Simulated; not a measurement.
{"material": "amorphous SiO₂/largely crystalline HfO₂ with an oxide layer of 75% Ge and 25% Y", "family": "dipole layers between amorphous silica and largely crystalline hafnia", "design": {"dopant": "Ge", "codopant": "Y", "share": 25}, "added_cations_1e14_per_cm2": {"Ge": 5.44, "Y": 1.81}, "method": "Learned potentials made this structure. NEP89 quenched the two films, and PET-MAD relaxed them, and then, with every mass set to 25 u, melted the middle of the stack at 5000 K, held it at 3200 K for 4.5 ps, cooled it to 1400 K in 9 ps and then to 100 K, and relaxed it. r²SCAN at 500 eV (PAW, Γ point, dipole correction) then relaxed it for up to 12 steps, towards 0.12 eV/Å. Atoms tagged 0 stayed where the potentials put them, and those tagged 2 moved as one body. The undoped stacks' and crystalline oxides' values were calculated beforehand in the DFT code, with the same PAW files. A threshold shift is the vacuum step of a blank, which is the same stack with a layer of HfO₂, less this stack's.", "check_against_measurements": "This method missed its check: for six elements, differences between mean shifts were 0.32 V off, where 0.25 was allowed and predicting no change gives 0.44. That supports a large change's direction, and not its size. The other quantities are unchecked. No measured shift was compared for Ge. Measured with Y alone, in other stacks: −0.14 V for 0.1 nm of its oxide, and −0.22 V for 0.7 nm (Zheng et al., IEEE Transactions on Electron Devices, 2022).", "limits": "There is no silicon channel, gate metal or fixed charge, and the layer was put at the interface by hand. The potentials have no explicit long-range electrostatics. PET-MAD's energies favour large dipoles more than r²SCAN's do, so it probably exaggerates differences between layers. The slab's free faces can set its gap. The melt's height is fixed by an assumed volume for each oxide, which the added thickness mostly repeats.", "note": "This is one small glass. Its step scatters from glass to glass by 0.6 to 1.2 V, depending on the layer, so only the mean of many is a prediction. A state's shares are as the DFT code divides it among the atoms, and another division would give other shares.", "zero_of_the_shifts": "The blank only adds HfO₂ to HfO₂, which should shift nothing, yet its vacuum step lies 0.26 ± 0.05 V from that of the stack with no layer, for an unknown cause. So the zero of these shifts is unsure by about that much, and those from the blank were mostly more negative than the measured ones. This layer's mean shift is negative from the blank and positive from the stack with no layer, so the calculation doesn't show which way it moves a threshold.", "threshold_shift_of_all_cells_V": {"mean": -0.084, "standard_error": 0.071, "cells": 126, "mean_from_the_stack_with_no_layer": 0.177}, "r2SCAN": {"vacuum_step_hafnia_less_silica_eV": -1.834, "slab_gap_eV": 4.098, "highest_filled_state_shares": {"O": 0.96, "Si": 0.01, "Hf": 0.02, "Y": 0.0, "Ge": 0.01}, "lowest_empty_state_shares": {"O": 0.57, "Si": 0.01, "Hf": 0.3, "Y": 0.01, "Ge": 0.11}, "threshold_shift_V": 0.194, "largest_force_left_eV_per_angstrom": 0.108, "dopants": {"Ge": {"effective_coordination_number": 4.07, "oxygen_bond_angstrom": 1.77, "share_of_its_oxygens_on_Si": 0.22, "share_of_its_oxygens_on_Hf": 0.65}, "Y": {"effective_coordination_number": 5.33, "oxygen_bond_angstrom": 2.234, "share_of_its_oxygens_on_Si": 0.5, "share_of_its_oxygens_on_Hf": 0.6}}, "Si_O_Si_bridges": 41, "oxygens_on_one_Si": 14, "O_O_bonds": 0}, "HSE06_on_that_structure": {"vacuum_step_hafnia_less_silica_eV": -1.975, "slab_gap_eV": 5.167}, "structure_from_the_learned_potentials": {"cell_angstrom": [10.5, 10.5, 29.0], "elements": "O O Si O Si O Si O O O O Si O Si O O Si O O O O O O Si O O O O Si O O O Si Si Si O O Si O O Si O Si O O Si Si O O Si O Si Si O Si Si O O O O O O O O O O O Si O O Si Si O O Hf Hf O O O Hf Hf O O O O Hf Hf O Hf O Hf Hf O O O O O O O Hf Hf O O O O O O O O O Hf Hf O O O Hf Hf O O Hf O Hf O O O O Hf O Hf Hf O Hf Hf O O O O O Hf O Hf O O O O O O Y O Ge Ge O Ge Y O Ge O O O Ge O O O O Ge O O", "tags": "00001100111011010101000000110000100001011011001110101111010001100100101011122122111212212221211121221111211112211212122221222111222112221212122111111111111111111111111", "positions_angstrom": [[2.664, 7.051, 7.422], [5.564, 3.476, 7.894], [6.219, 0.589, 6.924], [2.446, 10.055, 8.834], [6.844, 5.422, 17.102], [7.31, 9.859, 10.127], [6.163, 3.412, 6.393], [1.375, 8.033, 5.389], [9.136, 9.526, 12.033], [6.996, 8.286, 12.325], [0.726, 5.32, 10.287], [8.824, 4.387, 7.211], [4.789, 6.048, 12.133], [5.462, 2.709, 11.191], [7.292, 1.156, 8.036], [2.417, 6.634, 11.864], [5.41, 6.345, 5.9], [4.012, 7.167, 9.773], [6.736, 7.254, 5.59], [0.335, 10.112, 10.222], [0.376, 8.959, 7.641], [8.032, 5.595, 7.891], [9.531, 3.603, 8.451], [0.558, 3.048, 8.473], [3.46, 4.846, 8.472], [6.916, 9.828, 6.189], [6.462, 3.811, 11.816], [6.061, 1.679, 10.136], [0.179, 8.973, 6.042], [4.008, 6.889, 5.206], [3.392, 2.081, 8.494], [5.607, 4.732, 5.576], [0.748, 3.915, 11.141], [7.649, 8.38, 6.381], [3.836, 6.4, 8.349], [9.908, 4.815, 6.07], [5.872, 1.86, 5.926], [0.108, 10.174, 11.841], [5.21, 6.528, 7.498], [1.258, 7.809, 9.838], [9.192, 2.15, 11.846], [7.77, 8.082, 7.991], [3.887, 7.191, 11.378], [8.613, 7.572, 10.223], [9.162, 8.438, 5.743], [3.307, 0.58, 7.871], [7.769, 6.79, 9.028], [10.492, 1.236, 12.234], [2.652, 7.97, 14.717], [0.934, 4.253, 5.965], [1.77, 3.916, 12.338], [4.21, 3.451, 8.757], [7.379, 0.911, 9.657], [7.314, 5.876, 13.288], [1.076, 9.24, 9.088], [7.996, 8.797, 11.164], [0.987, 2.714, 5.343], [4.382, 3.564, 10.362], [1.383, 4.032, 7.494], [1.86, 5.415, 5.332], [4.829, 0.07, 7.62], [1.112, 2.854, 9.955], [8.617, 1.608, 10.417], [2.594, 0.757, 6.416], [7.766, 3.491, 6.412], [9.722, 3.658, 11.629], [0.278, 0.039, 5.536], [2.464, 6.873, 5.802], [8.153, 2.124, 13.067], [0.528, 1.597, 7.725], [0.984, 6.728, 10.989], [1.073, 1.298, 6.195], [6.454, 6.684, 16.126], [6.963, 4.054, 16.23], [9.128, 5.129, 19.493], [2.505, 8.758, 23.374], [1.035, 8.761, 21.98], [2.038, 1.395, 18.869], [9.006, 8.769, 21.773], [2.507, 1.756, 23.373], [8.786, 8.783, 19.693], [1.91, 9.055, 18.952], [4.886, 7.022, 20.229], [1.359, 0.009, 23.794], [7.978, 5.891, 18.097], [2.506, 5.254, 23.371], [10.423, 3.507, 22.258], [2.755, 3.896, 19.19], [7.76, 5.26, 23.358], [3.804, 7.007, 23.744], [5.169, 7.009, 22.268], [8.644, 1.823, 19.709], [3.803, 0.007, 23.749], [7.835, 3.547, 19.535], [9.447, 9.525, 17.722], [7.036, 8.424, 18.971], [9.006, 1.759, 21.776], [5.977, 1.971, 14.94], [1.038, 5.257, 21.975], [5.167, 0.008, 22.27], [4.222, 5.27, 19.51], [3.434, 6.848, 18.166], [4.848, 10.492, 19.947], [1.529, 3.444, 16.466], [3.752, 8.762, 21.788], [10.432, 4.891, 17.801], [9.775, 7.041, 20.043], [10.031, 1.747, 18.221], [4.843, 9.083, 17.812], [6.281, 8.76, 21.974], [5.17, 3.508, 22.268], [3.902, 1.98, 19.546], [4.581, 1.95, 17.804], [6.284, 1.757, 21.981], [9.454, 3.975, 15.178], [10.425, 7.009, 22.256], [3.74, 8.501, 19.378], [9.056, 7.012, 23.726], [6.613, 0.006, 23.792], [7.758, 8.76, 23.36], [9.009, 5.26, 21.773], [7.319, 7.707, 14.262], [1.359, 3.509, 23.794], [9.055, 0.011, 23.736], [3.755, 1.755, 21.787], [1.074, 5.81, 14.904], [0.683, 10.471, 18.472], [9.306, 7.746, 14.653], [7.761, 1.757, 23.364], [10.421, 0.011, 22.261], [3.804, 3.504, 23.744], [7.99, 2.658, 14.936], [1.044, 3.199, 18.405], [6.284, 5.26, 21.974], [6.614, 3.512, 23.789], [1.362, 7.006, 23.789], [7.568, 0.118, 20.014], [9.054, 3.51, 23.729], [4.438, 7.177, 16.312], [3.755, 5.254, 21.787], [0.563, 7.671, 13.917], [1.037, 1.76, 21.979], [6.615, 7.01, 23.787], [10.187, 10.409, 20.144], [7.05, 0.607, 17.647], [5.173, 8.15, 14.592], [7.354, 9.303, 15.516], [4.774, 3.421, 16.315], [5.429, 5.11, 17.908], [8.218, 10.298, 16.562], [0.312, 4.629, 15.977], [4.016, 8.661, 12.053], [6.514, 5.57, 11.793], [2.921, 4.982, 13.684], [5.058, 3.522, 20.189], [6.212, 9.998, 18.765], [10.471, 6.923, 12.211], [3.994, 5.461, 15.592], [3.748, 0.118, 14.271], [3.817, 8.951, 13.79], [6.688, 6.036, 10.066], [3.635, 3.018, 14.439], [4.794, 1.708, 12.251], [1.074, 9.367, 12.861], [4.56, 1.623, 13.941], [8.929, 1.155, 15.766], [10.37, 3.524, 20.118]]}, "structure_after_r2SCAN": {"cell_angstrom": [10.5, 10.5, 29.0], "elements": "O O Si O Si O Si O O O O Si O Si O O Si O O O O O O Si O O O O Si O O O Si Si Si O O Si O O Si O Si O O Si Si O O Si O Si Si O Si Si O O O O O O O O O O O Si O O Si Si O O Hf Hf O O O Hf Hf O O O O Hf Hf O Hf O Hf Hf O O O O O O O Hf Hf O O O O O O O O O Hf Hf O O O Hf Hf O O Hf O Hf O O O O Hf O Hf Hf O Hf Hf O O O O O Hf O Hf O O O O O O Y O Ge Ge O Ge Y O Ge O O O Ge O O O O Ge O O", "tags": "00001100111011010101000000110000100001011011001110101111010001100100101011122122111212212221211121221111211112211212122221222111222112221212122111111111111111111111111", "positions_angstrom": [[2.664, 7.051, 7.422], [5.564, 3.476, 7.894], [6.219, 0.589, 6.924], [2.446, 10.055, 8.834], [6.907, 5.684, 16.867], [7.348, 9.896, 10.087], [6.163, 3.412, 6.393], [1.375, 8.033, 5.389], [9.139, 9.515, 12.026], [6.967, 8.255, 12.161], [0.754, 5.352, 10.262], [8.824, 4.387, 7.211], [4.796, 6.199, 12.122], [5.491, 2.764, 11.211], [7.292, 1.156, 8.036], [2.421, 6.702, 11.843], [5.41, 6.345, 5.9], [4.018, 7.21, 9.745], [6.736, 7.254, 5.59], [0.311, 10.114, 10.2], [0.376, 8.959, 7.641], [8.032, 5.595, 7.891], [9.531, 3.603, 8.451], [0.558, 3.048, 8.473], [3.46, 4.846, 8.472], [6.916, 9.828, 6.189], [6.324, 3.928, 11.966], [6.232, 1.823, 10.175], [0.179, 8.973, 6.042], [4.008, 6.889, 5.206], [3.392, 2.081, 8.494], [5.607, 4.732, 5.576], [0.761, 3.948, 11.109], [7.649, 8.38, 6.381], [3.836, 6.4, 8.349], [9.908, 4.815, 6.07], [5.872, 1.86, 5.926], [0.104, 10.2, 11.813], [5.21, 6.528, 7.498], [1.277, 7.828, 9.813], [9.227, 2.161, 11.731], [7.77, 8.082, 7.991], [3.874, 7.304, 11.338], [8.672, 7.578, 10.174], [9.162, 8.438, 5.743], [3.307, 0.58, 7.871], [7.786, 6.79, 9.011], [10.493, 1.256, 12.22], [2.704, 8.155, 14.72], [0.934, 4.253, 5.965], [1.759, 3.934, 12.321], [4.21, 3.451, 8.757], [7.45, 0.947, 9.632], [7.359, 5.944, 13.273], [1.074, 9.255, 9.073], [8.029, 8.807, 11.085], [0.987, 2.714, 5.343], [4.392, 3.568, 10.358], [1.383, 4.032, 7.494], [1.86, 5.415, 5.332], [4.829, 0.07, 7.62], [1.136, 2.871, 9.947], [8.776, 1.584, 10.281], [2.594, 0.757, 6.416], [7.766, 3.491, 6.412], [9.726, 3.685, 11.56], [0.278, 0.039, 5.536], [2.464, 6.873, 5.802], [8.083, 2.139, 12.845], [0.528, 1.597, 7.725], [0.986, 6.762, 10.962], [1.073, 1.298, 6.195], [6.484, 6.939, 15.913], [7.041, 4.307, 16.012], [9.202, 5.368, 19.198], [2.555, 9.004, 23.065], [1.084, 9.007, 21.672], [2.081, 1.615, 18.59], [9.055, 9.015, 21.464], [2.557, 2.002, 23.065], [8.849, 9.008, 19.369], [1.943, 9.305, 18.687], [4.95, 7.27, 19.935], [1.409, 0.255, 23.486], [8.056, 6.169, 17.838], [2.556, 5.5, 23.063], [10.473, 3.753, 21.95], [2.832, 4.105, 18.833], [7.81, 5.506, 23.049], [3.854, 7.253, 23.435], [5.219, 7.254, 21.959], [8.682, 2.038, 19.409], [3.853, 0.253, 23.44], [7.914, 3.782, 19.225], [9.493, 9.766, 17.388], [7.099, 8.652, 18.657], [9.056, 2.005, 21.467], [6.038, 2.137, 14.815], [1.088, 5.503, 21.666], [5.217, 0.254, 21.962], [4.252, 5.516, 19.245], [3.409, 7.057, 17.961], [4.89, 10.704, 19.664], [1.504, 3.536, 16.169], [3.801, 9.008, 21.479], [10.465, 5.083, 17.487], [9.86, 7.282, 19.754], [10.072, 1.971, 17.943], [4.865, 9.276, 17.543], [6.331, 9.006, 21.666], [5.22, 3.753, 21.959], [3.931, 2.212, 19.264], [4.691, 2.103, 17.571], [6.333, 2.002, 21.673], [9.486, 4.196, 14.814], [10.474, 7.255, 21.948], [3.768, 8.746, 19.129], [9.106, 7.258, 23.417], [6.663, 0.252, 23.484], [7.808, 9.006, 23.051], [9.059, 5.506, 21.464], [7.357, 7.848, 14.142], [1.409, 3.754, 23.486], [9.104, 0.257, 23.428], [3.805, 2.001, 21.479], [1.191, 5.936, 14.728], [0.726, 10.701, 18.145], [9.336, 7.79, 14.619], [7.811, 2.003, 23.055], [10.471, 0.257, 21.952], [3.853, 3.75, 23.435], [7.991, 2.905, 14.646], [1.092, 3.396, 18.117], [6.333, 5.506, 21.665], [6.664, 3.758, 23.48], [1.412, 7.252, 23.48], [7.603, 0.343, 19.711], [9.104, 3.756, 23.42], [4.403, 7.372, 16.102], [3.805, 5.5, 21.479], [0.578, 7.74, 13.866], [1.087, 2.006, 21.67], [6.665, 7.256, 23.479], [10.234, 10.644, 19.828], [7.077, 0.806, 17.332], [5.206, 8.346, 14.414], [7.466, 9.599, 15.127], [4.883, 3.635, 16.151], [5.503, 5.384, 17.682], [8.272, 10.57, 16.246], [0.326, 4.756, 15.697], [3.941, 8.8, 11.959], [6.511, 5.683, 11.8], [3.012, 5.046, 13.528], [5.096, 3.761, 19.896], [6.246, 10.21, 18.461], [10.467, 6.982, 12.169], [4.046, 5.622, 15.412], [3.723, 0.26, 14.266], [3.803, 9.123, 13.691], [6.707, 6.059, 10.06], [3.703, 3.134, 14.342], [4.818, 1.682, 12.194], [1.109, 9.431, 12.821], [4.598, 1.717, 13.885], [8.986, 1.465, 15.516], [10.454, 3.783, 19.825]]}, "run_times": ["melt and quench of 2 cells with the learned potential PET-MAD, 64 runs (167 atoms): 2,322 to 6,673 s each on 4 vCPUs (AMD EPYC, Intel Xeon).", "r²SCAN relaxation, 127 runs (167 atoms): 107 to 737 s each on 16 vCPUs (AMD EPYC, Intel Xeon).", "HSE06 single point, 4 runs (167 atoms): 471 to 529 s each on 16 vCPUs (AMD EPYC)."]}